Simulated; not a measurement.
{"formula": "TlTi2(PO4)3", "space_group": "R-3c", "property": "spin–orbit splittings at the band edges", "method": {"name": "r²SCAN with spin–orbit coupling", "program": "dft", "known_error": "In our tests on 11 semiconductors with no atom heavier than tellurium, r²SCAN's split-off energies were typically 5% under the measured ones (in Carrier and Wei, arXiv:cond-mat/0403409), while its gaps are usually too narrow, and its spin splittings have had only one test against measurement (Sakano et al., arXiv:1205.3005)."}, "notes": ["The bands, and so the gap, were made self-consistent with spin–orbit coupling, with no atom moved.", "The crystal has an inversion, which with time reversal keeps every level twofold, so no band's spins are split.", "Coordinates of k are in the reciprocal axes of the conventional cell.", "The remaining notes are on the crystal's structure and ground state.", "In a wide-gap oxide of Ti, V, Nb, Ta, Mo or W, the gap in r²SCAN is typically 0 to 15% below the measured edge of absorption, by our tests."], "values": {"r²SCAN_gap_without_the_coupling_eV": 3.04, "r²SCAN_gap_with_the_coupling_eV": 3.03, "valence_top_at": "Γ", "conduction_bottom_at": "near k = (0.25, 0, 0.5)", "valence_spin_splitting_meV": 0, "valence_spin_splitting_coefficient_α_eV_Å": 0, "conduction_spin_splitting_meV": 0, "conduction_spin_splitting_coefficient_α_eV_Å": 0}, "structure": {"cell": {"a": 8.349, "c": 23.611}, "sites": [["Tl", "6b", 0, 0, 0], ["Ti", "12c", 0, 0, 0.1512], ["P", "18e", 0.2801, 0, 0.25], ["O", "36f", 0.0311, 0.2004, 0.8984], ["O", "36f", 0.0635, 0.2113, 0.1993]], "relaxed_in": "r²SCAN", "starting_structure": "a calculated one from the Materials Cloud three-dimensional crystals database, as copied in the data set Massive Atomic Diversity"}, "ground_state": {"method": "r²SCAN", "program": "dft", "energy_above_hull_meV_per_atom": 0, "magnetic_order": "none"}, "notes_on_the_results": {"notes": ["Without the coupling, neither edge is a threefold level that lies clear of the other bands, so no split-off energy is given."]}, "run_times": {"this_property": ["r²SCAN+SOC single point with band energies (36 atoms, 25 k-points, with a search for the band edges over many further k-points): 26 s on 16 vCPUs (AMD EPYC)."]}}